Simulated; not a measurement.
{"property": "core-level binding energies and their shifts (XPS)", "surface": "bare Pt(111)", "species": "What this step leaves on the surface.", "step": "Dissociative adsorption, on bare Pt(111): NH₃ dissociates at a bond to H", "equation": "NH₃ → NH₂* + H*", "notation": "A star marks what is bound to the surface.", "molecules": ["NH₃, ammonia"], "structure_from": "r²SCAN+rVV10 in our DFT code relaxed it, after a search with a learned potential. In that functional the step's energy is -0.75 eV, where a negative one is downhill. That doesn't show that the step occurs, and the product may have lower forms.", "series": ["Core levels after a step on several surfaces: NH₃ dissociates at a bond to H, changing the surface", "Core levels after a step on bare Pt(111): HY dissociates at a bond to H, changing the molecule HY"], "slab": "The slab was cut from the bulk crystal, with 4 atomic layers. The lowest 2 are held at the bulk's places. Here its cell has 64 Pt, N and 3 H in all, on 1.07 nm², which makes 0.94 of the added species per nm².", "definition": "A binding energy is the energy that takes one electron out of that atom's core shell, with the other electrons relaxed and the nuclei held, as in the main line of an X-ray photoelectron spectrum (XPS). It counts from the Fermi level. For a shift from a gas, the clean face's work function is added. A shift is this line less the other, so that a positive one is a higher binding energy. Its initial-state part is the change in the depth of the shell's Kohn–Sham level without a hole, and its final-state part is the rest, which is negative where the hole is better screened. Satellites, multiplets and vibrations are left out.", "method": "Plane-wave PAW DFT in VASP 6.6.1, in r²SCAN, RPBE and PBEsol, all on that one structure, with a cutoff of 450 eV, real-space projectors, Gaussian smearing of 0.15 eV, a Γ-centred 3×3 mesh, and the Coulomb kernel cut off across the vacuum. The PAW files are Pt, N_GW and H. Each energy is the difference of two self-consistent total energies, with and without the hole (ΔSCF). The hole is spherical and has no spin, and the rest of the core is frozen. The runs have no spin. The electron goes to the Fermi level. Our own classical correction, for a charge and its mirror image with the calculated dipole, takes out the repulsion of the hole's periodic images. Charges are Bader's, from critic2, and count the hole's own. They're only a rough guide to a shift, since a hole makes its atom's basin swell, and the border between two atoms of one element moves easily. So a species' gain of Bader electrons overstates what the hole draws from the slab, most of all where its atom is bonded to the surface. A bond here is a distance within about 0.4 Å of the sum of two covalent radii.", "scale": "The calculation gives only differences, so each functional is made to match one measured line of each element, which no shift depends on: N 1s at 405.52 eV in NH3 gas (as given by Jana and Herbert, 2023); Pt 4f7/2 at 71.07 eV from the Fermi level in platinum (as given by NIST Technical Note 1289).", "known_errors": "Our lab check was on faces of metals, clean and with atoms or small molecules. r²SCAN missed 19 measured shifts of the substrate's own top atoms by 0.07 eV on average, or 20% of their mean size (RPBE by 0.06 eV and PBEsol by 0.06 eV), and by 0.1 at most, and had the right sign in 15 of the 15 of 0.2 eV or more. It missed 34 binding energies by 0.20 eV on average, or 0.05% (RPBE by 0.26 eV and PBEsol by 0.27 eV), and by 0.7 at most. In a change of those from one species or surface to another it missed by 0.29 eV, or 23% of the changes' mean size. That met our own marks. On the molecules by which we chose the PAW files, r²SCAN's shifts differed on average from those of all-electron PySCF, whose whole core relaxes, by 0.04 eV for N (1%; 8 molecules; 0.02 eV in the final-state part alone) and 0.03 eV for Pt (2%; 3 molecules; 0.05 eV in the final-state part alone). In tests on Al, Cu or Ru, a line moved by 0.02 eV on average and 0.07 at most with the holes twice as far apart, at the same coverage (6 holes, in PBEsol); by 0.01 eV on average and 0.02 at most with a finer k-mesh (6 holes, in PBEsol); by 0.04 eV on average and 0.14 at most with a cutoff of 600 eV and exact projectors (6 holes, in r²SCAN). At the top of a tall species the holes' distance moved one by 0.11 eV. No thicker slab of a metal was tested. No shift of a surface species from a free molecule was checked against measurements, and such a one also has the error of the face's vacuum level. The lines are for this coverage, and include the field of the species in the other cells. In three PBEsol tests outside metals, a quarter of the coverage moved a line by 0.14 to 0.37 eV, or 14 to 27% of the species' change to the vacuum level. A line also depends on its structure: bonds 0.02 Å shorter moved one molecule's Hf 4f by 0.22 eV.", "doubts_on_the_structure": ["The program warned of the electronic state or energy of the lowest product (unconfirmed nonmagnetic state)."], "substrate": {"about": "Its own lines are of a hole in a supercell of 64 atoms of the bulk crystal, at the slab's calculated lattice. The scales' crystals have lattices of their own, so even a pure metal's line can differ a little from the one that sets its scale.", "binding_energy_eV": {"Pt 4f7/2": {"r²SCAN": 71.06, "RPBE": 71.06, "PBEsol": 71.06}}, "clean_face's_work_function_eV": {"r²SCAN": 5.79, "RPBE": 5.53, "PBEsol": 5.84}, "work_function_with_the_species_in_r²SCAN_eV": 5.14}, "lines": [{"line": "N 1s", "atom": "N1", "which_is": "N in NH2, bonded to 2 H, and to 2 Pt of the surface", "atoms_like_it_with_itself": 1, "bond_lengths_ang": {"H": [1.01, 1.02], "surface Pt": [2.06, 2.06]}, "height_over_the_clean_face's_outermost_heavy_atom_ang": 1.6, "binding_energy_eV": {"r²SCAN": 398.32, "RPBE": 398.4, "PBEsol": 398.46}, "shifts": [{"from": "free NH3's N bonded to 3 H", "eV": {"r²SCAN": -1.41, "RPBE": -1.59, "PBEsol": -1.22}, "initial-state_part_in_r²SCAN_eV": 3.55, "final-state_part_in_r²SCAN_eV": -4.96}], "in_r²SCAN": {"bader_charge_without_and_with_the_hole_e": [-1.02, -1.15], "species'_gain_of_bader_electrons_with_the_hole": 0.72, "correction_for_the_hole's_images_already_included_eV": -0.01}}, {"line": "Pt 4f7/2", "atom": "Pt2", "which_is": "surface Pt bonded to 9 Pt, and to N of the species", "atoms_like_it_with_itself": 2, "bond_lengths_ang": {"Pt": "2.75 to 2.90", "species N": [2.06]}, "height_over_the_clean_face's_outermost_heavy_atom_ang": 0.1, "binding_energy_eV": {"r²SCAN": 71.39, "RPBE": 71.33, "PBEsol": 71.32}, "shifts": [{"from": "the substrate's own line", "eV": {"r²SCAN": 0.32, "RPBE": 0.26, "PBEsol": 0.25}, "initial-state_part_in_r²SCAN_eV": 0.13, "final-state_part_in_r²SCAN_eV": 0.19}], "in_r²SCAN": {"bader_charge_without_and_with_the_hole_e": [0.14, 0.16], "correction_for_the_hole's_images_already_included_eV": 0.0}}, {"line": "Pt 4f7/2", "atom": "Pt3", "which_is": "surface Pt bonded to H and 9 Pt", "atoms_like_it_with_itself": 3, "bond_lengths_ang": {"H": [1.84], "Pt": "2.73 to 2.85"}, "height_over_the_clean_face's_outermost_heavy_atom_ang": 0.1, "binding_energy_eV": {"r²SCAN": 70.87, "RPBE": 70.85, "PBEsol": 70.84}, "shifts": [{"from": "the substrate's own line", "eV": {"r²SCAN": -0.19, "RPBE": -0.22, "PBEsol": -0.23}, "initial-state_part_in_r²SCAN_eV": -0.4, "final-state_part_in_r²SCAN_eV": 0.21}], "in_r²SCAN": {"bader_charge_without_and_with_the_hole_e": [-0.03, 0.03], "correction_for_the_hole's_images_already_included_eV": 0.0}}], "agreement_of_the_functionals": {"shifts_whose_sign_they_agree_on": 3, "shifts_whose_sign_they_disagree_on": 0, "their_mean_span": "0.16 eV, or 25% of the shifts' mean size"}, "clean_face's_top_atoms'_binding_energies_in_r²SCAN_eV": ["Pt bonded to 9 Pt, 0.0 Å deep: 70.72", "Pt bonded to 12 Pt, 2.3 Å deep: 71.01"], "structure": {"about": "In Å, with z along the outward normal. The atoms with lines are numbered, and the rest of the species and the slab's nearest atoms follow.", "cell_ang": [[11.102, 0.0, 0.0], [-5.551, 9.615, 0.0], [0.0, 0.0, 20.0]], "atoms": ["N1 0.00 0.00 0.00", "Pt2 -0.79 1.16 -1.51", "Pt3 -4.95 3.60 -1.56", "H -0.71 -0.40 0.61", "H 0.75 0.42 0.54", "H -3.54 2.78 -0.71", "Pt 0.59 -1.28 -1.50", "Pt -6.34 5.95 -1.60", "Pt 2.09 1.23 -1.69", "Pt -7.69 3.59 -1.62", "Pt -2.08 1.97 -3.80", "Pt -6.25 4.40 -3.90", "Pt -6.32 1.17 -1.62", "Pt -3.58 1.13 -1.55", "Pt -2.11 3.61 -1.55", "Pt -3.53 6.00 -1.60", "Pt -4.87 2.01 -3.89", "Pt 0.64 3.60 -1.62", "Pt -2.23 -1.28 -1.66", "Pt -3.50 4.40 -3.88", "Pt -0.74 -0.41 -3.89", "Pt 0.65 2.00 -3.89"]}, "run_times": ["the ground state of a slab in VASP, in PBEsol and then RPBE and then r²SCAN (68 atoms): 1,114 s on 16 vCPUs (Intel Xeon).", "a core hole of a slab in VASP, in PBEsol and then RPBE and then r²SCAN, 3 runs (68 atoms): 1,513 to 1,641 s each on 16 vCPUs (AMD EPYC, Intel Xeon)."]}